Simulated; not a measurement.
{"formula": "K2Pb2Ge2O7", "space_group": "P-3", "property": "Seebeck coefficient against doping and temperature", "of": {"carriers": "holes"}, "method": {"name": "Boltzmann equation at a constant relaxation time, on HSE06's bands with spin–orbit coupling, as our own script fitted them to its levels and r²SCAN's", "program": "The DFT code and BoltzTraP2 26.3.1", "known_error": "In our only tests with gaps over 1 eV in r²SCAN, on three oxides and TiCoSb, whose gaps reach 2.2 eV, it fell short of all 14 measured coefficients, typically by a third."}, "notes": ["BoltzTraP2 interpolated the bands from 216 k-points that symmetry leaves distinct, and misses further points near the edges by about 1 meV.", "Each mass is that of one parabolic band with as many holes and the same conductivity or Seebeck coefficient.", "The values without an axis are for grains of all orientations side by side.", "While one sign of carrier conducts, the coefficient depends on how the relaxation time changes with energy, and not on its length. The second set of values has scattering in proportion to the density of states, which in doped crystals missed measurements by more, nearly always falling short, and sometimes had the wrong sign.", "The highest power factor is sought among the dopings of 10¹⁷ to 10²¹ per cm³ that give the coefficient the carriers' own sign, and leave the Fermi level within 0.5 eV of the gap.", "Doping only moves the Fermi level in the static crystal's bands, which is crude at 10²¹ per cm³. Phonon drag and polarons are left out, and whether the crystal can be so doped or so heated isn't calculated.", "The remaining notes are on the crystal's structure and ground state.", "The gap in r²SCAN is typically 20 to 30% too narrow, by our tests."], "structure": {"cell": {"a": 5.786, "c": 7.911}, "sites": [["K", "2d", "1/3", "2/3", 0.4241], ["Pb", "2d", "1/3", "2/3", 0.8816], ["Ge", "2c", 0, 0, 0.2255], ["O", "1a", 0, 0, 0], ["O", "6g", 0.1156, 0.3274, 0.708]], "relaxed_in": "r²SCAN", "starting_structure": "a calculated one from the Materials Project"}, "values": {"net_doping_per_cm3": [1e+18, 1e+19, 1e+20, 1e+21], "seebeck_coefficient_microvolt_per_K": {"300 K": [682, 484, 286, 100], "600 K": [744, 545, 347, 151], "900 K": [776, 577, 379, 181]}, "seebeck_coefficient_with_scattering_by_density_of_states_microvolt_per_K": {"300 K": [662, 464, 265, 71], "600 K": [714, 516, 317, 119], "900 K": [754, 556, 358, 163]}, "seebeck_coefficient_by_axis_microvolt_per_K": {"a": {"300 K": [711, 512, 313, 123], "600 K": [777, 579, 380, 184], "900 K": [810, 612, 413, 214]}, "c": {"300 K": [668, 470, 272, 84], "600 K": [719, 521, 322, 121], "900 K": [742, 543, 344, 140]}}, "conductivity_over_relaxation_time_1e18_per_ohm_m_s": {"300 K": [0.0097, 0.097, 0.97, 9.3], "600 K": [0.0086, 0.086, 0.85, 7.8], "900 K": [0.0071, 0.071, 0.7, 6.4]}, "conductivity_over_relaxation_time_by_axis_1e18_per_ohm_m_s": {"a": {"300 K": [0.0048, 0.048, 0.49, 5.7], "600 K": [0.0055, 0.055, 0.55, 5.7], "900 K": [0.0053, 0.053, 0.53, 5.2]}, "c": {"300 K": [0.019, 0.19, 1.9, 16], "600 K": [0.015, 0.15, 1.4, 12], "900 K": [0.011, 0.11, 1.0, 8.8]}}, "fermi_level_below_the_valence_band_top_eV": {"300 K": [-0.15, -0.09, -0.03, 0.07], "600 K": [-0.35, -0.23, -0.11, 0.04], "900 K": [-0.56, -0.38, -0.2, 0.0]}, "conductivity_mass_in_electron_masses": {"300 K": [2.9, 2.9, 2.9, 3.0], "600 K": [3.3, 3.3, 3.3, 3.6], "900 K": [4.0, 4.0, 4.0, 4.4]}, "seebeck_mass_in_electron_masses": {"300 K": [4.3, 4.3, 4.2, 3.6], "600 K": [3.5, 3.5, 3.4, 3.1], "900 K": [3.0, 3.0, 2.9, 2.7]}, "highest_power_factor_over_relaxation_time_1e10_W_per_m_K2_s": {"300 K": 11, "600 K": 18, "900 K": 21}, "doping_at_that_power_factor_per_cm3": {"300 K": 4e+20, "600 K": 7e+20, "900 K": 9e+20}, "seebeck_coefficient_at_that_power_factor_microvolt_per_K": {"300 K": 163, "600 K": 180, "900 K": 190}, "gap_of_these_bands_eV": 4.05}, "ground_state": {"method": "r²SCAN", "program": "dft", "energy_above_hull_meV_per_atom": 0, "magnetic_order": "none"}, "notes_on_the_results": {"notes": ["The bands are r²SCAN's, corrected by a fit to HSE06's own levels at 36 k-points. Near the edges the fit misses a point that is left out of it by about 4 meV, on average.", "The bands have a gap of 4.05 eV, against a gap of 3.43 eV in r²SCAN with spin–orbit coupling.", "Within 0.3 eV of their top, the valence bands have maxima at Γ (one valley)."]}, "run_times": {"this_property": ["r²SCAN+SOC single point with band energies, 7 runs (13 atoms, 48 k-points): from 5 s (bands at 6 k-points) to 51 s (bands at 71 k-points) on 16 vCPUs, summing to 1.9 min.", "Gaussian-process model of a hybrid's correction to the bands, 3 runs: 2 s each on 4 vCPUs (AMD EPYC), summing to 6 s.", "HSE06+SOC single point with band energies, 2 runs (13 atoms, 18 k-points, light settings): 87 s (bands at 18 k-points) and 2.2 min (bands at 12 k-points) on 16 vCPUs.", "BoltzTraP2, band interpolation and Boltzmann transport (13 atoms, 10 bands, 216 irreducible k-points): 6 s on 4 vCPUs (AMD EPYC).", "BoltzTraP2, band interpolation and search for valleys (13 atoms, 10 bands, 216 irreducible k-points): 4 s on 4 vCPUs (AMD EPYC).", "Together these used 91 vCPU-minutes."]}}